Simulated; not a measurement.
{"formula": "Mg3Ti9O20", "space_group": "P1", "property": "barrier to an ion's migration", "of": {"ion": "Mg", "charge": 2, "mechanism": "vacancy", "path": "the easiest"}, "method": {"name": "r²SCAN+U (U = 1.4 eV on Ti) in a supercell, on paths from nudged elastic bands in the learned potential PET-OMat", "program": "The DFT code, with UPET 0.3.1 and ASE 3.30 for the paths", "known_error": "For doubly charged ions in magnets we have compared only two barriers with measurements, and r²SCAN+U was within the measured range for Co in CoO, and 0.4 eV above it for Ni in NiO, where half of that came from a saddle that ended in a higher electronic state."}, "notes": ["The barrier is the least energy, above the lowest form of one isolated vacancy, at which the hops that were found join into an endless path. The energy to make the vacancy, its binding to other defects, and zero-point motion are left out.", "The supercell has 128 atoms and repeats every 10.6 Å, with the crystal's lattice held. The vacancy is made by removing Mg²⁺, against a uniform background charge, so no polaron goes with it.", "The potential's own figures and the size corrections come from structures that the learned potential PET-OMat relaxed and DFT didn't. The potential was trained on PBE, and has no notion of charge.", "Each energy has its own size correction, for the strain between the defect and its periodic copies, which the potential finds in a cell of 256 atoms. By a sum over point charges, the charge's interaction with its copies makes the barrier too high by about 0.6 eV divided by the static permittivity, which wasn't calculated.", "PET-OMat takes no spins as input, and learned mostly from parallel ones.", "An element's sites are numbered in the order in which the structure lists them.", "The search follows a limited number of forms and hops, and can miss a lower path.", "Fixed settings of the search for hops, unless a run says otherwise: BFGS relaxes the defect's forms to 0.015 eV/Å or for 150 steps, whichever comes first. Each hop is first relaxed halfway along, in up to 5 of the roomiest ways past the atoms in between. Only hops that may bear on a barrier, and a few more, get a band, by one of those ways. Another way gets one only if its middle lies below that band's top, so a lower way can be missed. A band starts with 5 to 9 images between its ends, and has springs of 1 eV/Å² and the improved tangent. FIRE moves it to 0.3 eV/Å or for 25 steps, and then, with its top image climbing and looser limits for the others, to 0.04 eV/Å or for 80 steps. A band that passes a resting place is split there. A top image that hasn't settled is then moved on its own, by BFGS. A hop is given up if its ends relax to other places, if over 0.12 eV/Å is left on its top image, or if an atom jumps over 2.2 Å between images. In a larger cell BFGS relaxes each form and saddle to 0.01 eV/Å or for 110 steps, with a saddle kept from moving along its unstable mode, or along its band if none is found. It counts as lost there if its fastest atom's distance to one of its 4 nearest neighbours changes by over 0.3 Å. Any band still running 120 minutes into the search is stopped, and so is any relaxation at 180 minutes.", "Fixed settings of the denser bands in PET-OMat: up to 12 hops that still have no saddle, and may decide the easiest path or the barrier that was asked for, get such bands from two starts, and keep the lower. Those have 7 to 35 images between their ends, whatever number the run has set, and springs of 5 eV/Å². FIRE moves them whole for up to 250 steps, and only then do their top images climb, by BFGS. They are given up 220 minutes into the search, and in this potential the search's other two limits on time are 180 minutes longer than usual.", "Fixed settings of DFT's correction of a hop: it takes up to 10 quasi-Newton steps, which start from the potential's force constants and move no atom over 0.2 Å. They end once the next is predicted to change the energy by under 0.02 eV, or 0.06 after the last that is allowed, and that change is added. A saddle whose first forces reach 0.15 eV/Å (rms) is also tested by a step off it, if any step is left.", "The remaining notes are on the crystal's structure and ground state.", "r²SCAN+U can choose the wrong magnetic order, or give one to a crystal that really has none.", "A U can give moments to a compound with one d electron that really has none, as it does the metal SrVO₃, and VO₂, whose ions really pair.", "With a U, an order of the d orbitals can distort a crystal far more than it really does."], "caution": "Some of these results are doubtful; see the notes after them.", "values": {"barrier_eV": 1.3, "path_crosses_the_crystal": "along [210]", "hops_calculated_in_DFT": [{"between": "Mg6 and Mg1", "length_Å": 3.75, "direction": "along [210]", "saddle_above_the_lowest_form_eV": 1.25}, {"between": "Mg1 and Mg5", "length_Å": 3.76, "direction": "along [210]", "saddle_above_the_lowest_form_eV": 1.25}, {"between": "Mg6 and Mg2", "length_Å": 3.77, "direction": "along [210]", "saddle_above_the_lowest_form_eV": 1.28}, {"between": "Mg2 and Mg5", "length_Å": 3.77, "direction": "along [210]", "saddle_above_the_lowest_form_eV": 1.3}], "energy_above_the_lowest_form_eV": {"Mg4": 0.0, "Mg3": 0.07, "Mg6": 0.11, "Mg2": 0.15, "Mg1": 0.19, "Mg5": 0.24}, "neighbours_of_the_moving_ion": {"at_the_limiting_saddle": "3 O at 1.89 Å", "nearest_other_atom_there": "O at 2.83 Å", "nearest_O_there_had_they_not_moved": "1.71 to 1.90 Å", "nearest_O_when_it_is_on_its_lattice_site": "6 at 2.00 to 2.21 Å"}, "size_correction_in_the_barrier_eV": -0.02, "by_the_learned_potential_alone": {"barrier_eV": 1.12, "energies_along_the_limiting_hop_without_size_correction_eV": [0.08, 0.66, 1.12, 0.76, 0.42, 0.76, 1.14, 0.67, 0.07], "limiting_hop_bows_by_Å": 1.1}}, "structure": {"cell": {"a": 7.464, "b": 10.467, "c": 10.699, "alpha": 97.25, "beta": 105.42, "gamma": 109.82}, "sites": [["Mg", "1a", 0, 0, 0], ["Mg", "1a", 0.0007, 0.4993, 0.9992], ["Mg", "1a", 0.4435, 0.3324, 0.5002], ["Mg", "1a", 0.4464, 0.8339, 0.5004], ["Mg", "1a", 0.5001, 0.2495, 0.0013], ["Mg", "1a", 0.502, 0.7504, 0.0006], ["Ti", "1a", 0.0738, 0.2095, 0.8181], ["Ti", "1a", 0.0762, 0.7061, 0.8194], ["Ti", "1a", 0.1909, 0.0347, 0.3139], ["Ti", "1a", 0.1907, 0.5324, 0.314], ["Ti", "1a", 0.2556, 0.2972, 0.1835], ["Ti", "1a", 0.2569, 0.8005, 0.1849], ["Ti", "1a", 0.3756, 0.6269, 0.6867], ["Ti", "1a", 0.3783, 0.1263, 0.6864], ["Ti", "1a", 0.5697, 0.4558, 0.8144], ["Ti", "1a", 0.5749, 0.958, 0.8182], ["Ti", "1a", 0.6856, 0.7823, 0.3123], ["Ti", "1a", 0.6867, 0.285, 0.3163], ["Ti", "1a", 0.7551, 0.0503, 0.1828], ["Ti", "1a", 0.7576, 0.5464, 0.1807], ["Ti", "1a", 0.8704, 0.3765, 0.6842], ["Ti", "1a", 0.8737, 0.8768, 0.6881], ["Ti", "1a", 0.9443, 0.0793, 0.5003], ["Ti", "1a", 0.9494, 0.5853, 0.5002], ["O", "1a", 0.0068, 0.8526, 0.862], ["O", "1a", 0.008, 0.3519, 0.8653], ["O", "1a", 0.0335, 0.1341, 0.1865], ["O", "1a", 0.0362, 0.6366, 0.1852], ["O", "1a", 0.0966, 0.0381, 0.684], ["O", "1a", 0.1014, 0.5479, 0.6836], ["O", "1a", 0.1425, 0.9217, 0.1361], ["O", "1a", 0.1444, 0.4226, 0.1375], ["O", "1a", 0.2068, 0.6889, 0.9975], ["O", "1a", 0.2091, 0.1892, 0.0027], ["O", "1a", 0.2311, 0.1392, 0.4998], ["O", "1a", 0.2405, 0.6451, 0.5007], ["O", "1a", 0.2995, 0.409, 0.3633], ["O", "1a", 0.3056, 0.9108, 0.3617], ["O", "1a", 0.3488, 0.7932, 0.8132], ["O", "1a", 0.3496, 0.2922, 0.8162], ["O", "1a", 0.403, 0.1967, 0.3157], ["O", "1a", 0.4124, 0.6981, 0.314], ["O", "1a", 0.4364, 0.4777, 0.638], ["O", "1a", 0.4448, 0.9802, 0.6381], ["O", "1a", 0.5065, 0.6039, 0.8635], ["O", "1a", 0.507, 0.1038, 0.8638], ["O", "1a", 0.5343, 0.8821, 0.1861], ["O", "1a", 0.5365, 0.3869, 0.1892], ["O", "1a", 0.5868, 0.2887, 0.684], ["O", "1a", 0.5991, 0.7918, 0.6875], ["O", "1a", 0.6438, 0.1699, 0.1354], ["O", "1a", 0.6445, 0.6713, 0.1384], ["O", "1a", 0.7074, 0.9381, 0.999], ["O", "1a", 0.7088, 0.4402, 0.002], ["O", "1a", 0.7372, 0.4045, 0.5003], ["O", "1a", 0.7403, 0.892, 0.5004], ["O", "1a", 0.8048, 0.1548, 0.3649], ["O", "1a", 0.8063, 0.6622, 0.3662], ["O", "1a", 0.8465, 0.5417, 0.8122], ["O", "1a", 0.8496, 0.0398, 0.8135], ["O", "1a", 0.9116, 0.9459, 0.3164], ["O", "1a", 0.9189, 0.4567, 0.3168], ["O", "1a", 0.9384, 0.7285, 0.6341], ["O", "1a", 0.9427, 0.2235, 0.636]], "relaxed_in": "r²SCAN+U (U = 1.4 eV on Ti)", "starting_structure": "a calculated one from the Materials Project"}, "ground_state": {"method": "r²SCAN+U", "program": "dft", "energy_above_hull_meV_per_atom": 0, "magnetic_order": "ferrimagnetic", "kind_of_order_is_decided_in_this_method": false}, "notes_on_the_results": {"notes": ["Those differ slightly, which adds to the error of any difference between the runs, and can by itself fail a check.", "As the potential relaxes it, without DFT, the vacancy is lowest at Mg4. It is as low at Mg3, 0.07 eV higher at Mg1, 0.07 eV higher at Mg2 and 0.07 eV higher at Mg5.", "The search found no way from Mg4 onto the endless path that is as low as the path itself, whose forms lie about 0.1 eV or more above that one. That difference is part of the barrier, which therefore suits vacancies that have had time to settle among their forms. One that is already on the path moves more easily.", "In the potential, and before any correction for the cell's size, the limiting hop has a resting place on the way, 0.72 eV below the saddle.", "The supercell's net moment is 4.0 μB with the vacancy at rest, and 4.0 at the saddle. Each was started from one pattern of spins, and other states of the spins or orbitals, which weren't searched, could shift the barrier. With a U and so small a gap there are many such states, so the two cells may have ended in unlike ones.", "On the potential's vacancy and saddle, r²SCAN+U found forces of 0.16 eV/Å (rms). Relaxing them in r²SCAN+U moved atoms by up to 0.04 Å. That took 2 steps for the vacancy and 2 steps for the saddle.", "Of 26 candidate hops, the potential has a finished band for 21. The search dropped 5 of the 26 beforehand, for lying over about 5 eV halfway or for sliding to another resting place. With no correction for the cell's size, it has the limiting hop's top at 1.14 eV. The lowest hops that this calculation left to the potential are one from Mg2 to Mg1, of 5.24 Å along b, with its top at 2.38 eV; one from Mg2 to Mg1, of 5.23 Å along b, at 2.38 eV; one from Mg6 to Mg5, of 5.24 Å along b, at 2.39 eV.", "By the potential alone, on structures that it relaxed and with its size corrections, joining hops into one network in the ab plane takes 1.3 eV more than its own easiest path.", "Joining hops into one network in all three directions takes 3.99 eV, by a calculation that rests partly on structures which only the potential relaxed. The search tries no hop longer than 6.3 Å, and the 3.99 eV hop is nearly that long, so it may have missed a lower path.", "In the supercell the potential has 1.14 eV for the saddle that limits its own easiest path, and on the same structures, with no atom moved, a second potential, MACE-MPA-0, has 1.02 eV.", "The remaining notes are on the crystal's structure and ground state.", "The crystal's relaxation began in space group Cm with 32 atoms in the primitive cell, and didn't keep that symmetry.", "Against the structure on which the magnetic orders were first compared, the lowest one's relaxation shifts atoms by up to 0.10 Å."]}, "run_times": {"this_property": ["The learned potential PET-OMat, relaxations and nudged elastic bands for a vacancy's hops, then single points of the smaller cell in MACE-MPA-0 (127 atoms, at least 21 paths, minima and saddles relaxed again with 255 atoms): 36 min on 16 vCPUs (Intel Xeon).", "The learned potential PET-OMat, finite-difference Hessian to precondition DFT's steps, 10 runs (127 atoms): 2.3 to 3.0 min each on 4 vCPUs (AMD EPYC), summing to 27 min.", "r²SCAN+U single point, 34 runs (127 atoms, 8 k-points, spin-polarised, charged cell): 88 s to 7.8 min each on 16 vCPUs, summing to 92 min.", "r²SCAN+U single point, 4 runs (127 atoms, 8 k-points, spin-polarised, charged cell): 9.4 to 12 min each on 16 vCPUs (AMD EPYC), summing to 42 min.", "Together these used 47 vCPU-hours."]}}